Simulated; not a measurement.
{"formula": "KLiCe2Se4", "space_group": "Cmcm", "property": "Bader charges", "method": {"name": "r²SCAN+rVV10, with Bader's analysis of the density", "program": "our DFT code", "known_error": "In our tests on over 100 crystals, our DFT code's and VASP's mean charges of an element differed by 0.01 e in the median, and by about 0.3 e at most, in perchlorates, where our DFT code's match a calculation with all the electrons."}, "notes": ["Sites are numbered by element in the order of the structure's list, and are given only where an element's atoms differ by 0.05 e or more.", "A Bader charge is not an oxidation state: in a salt it's usually smaller, and in an alloy it also counts how the atoms share the space.", "Our own script averages the atoms' charges, and gives any maximum of the density on a bond between two like atoms of a non-metal or metalloid to those atoms.", "The remaining notes are on the crystal's structure and ground state.", "r²SCAN leaves the 4f electron of trivalent Ce at the Fermi level, which can make an insulator a metal. A partly filled 4f shell has several states in r²SCAN, and a calculation can end in one that is up to 0.1 eV per atom above the lowest.", "Beside the open 4f shell of trivalent Ce, Eu or Yb, the gap in r²SCAN+rVV10 usually opens at the 4f levels, and was 4 to 8 times too narrow in our tests on five oxides.", "r²SCAN+rVV10 can choose the wrong magnetic order, or give one to a crystal that really has none."], "values": {"mean_charges_e": {"K": 0.83, "Li": 0.87, "Ce": 1.8, "Se": -1.33}, "charges_of_unlike_sites_e": {"Se1": -1.29, "Se2": -1.4, "Se3": -1.31}, "mean_basin_volumes_Å3": {"K": 22.4, "Li": 3.6, "Ce": 21.4, "Se": 40.0}}, "structure": {"cell": {"a": 4.328, "b": 14.267, "c": 14.815}, "sites": [["K", "4c", 0, 0.1088, 0.25], ["Li", "4c", 0, 0.8387, 0.25], ["Ce", "8f", 0, 0.3661, 0.0615], ["Se", "4a", 0, 0, 0], ["Se", "4c", 0, 0.4316, 0.25], ["Se", "8f", 0, 0.2648, 0.6128]], "relaxed_in": "r²SCAN+rVV10", "starting_structure": "a calculated one from the Alexandria database"}, "ground_state": {"method": "r²SCAN+rVV10", "program": "our DFT code", "energy_above_hull_meV_per_atom": 8, "magnetic_order": "antiferromagnetic"}, "run_times": {"this_property": ["Our DFT code, r²SCAN+rVV10 single point with Bader charges (16 atoms, 192 k-points, spin-polarised): 5.3 min on 16 vCPUs (Intel Xeon)."]}}